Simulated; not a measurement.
{"material": "amorphous Y₀.₈Ta₀.₂O₁.₇ on SiGe₃", "family": "amorphous insulators on silicon, germanium and other cubic channels", "design": {"channel": "SiGe3", "host": "Y", "guest": "Ta", "share": 0.2, "nitrogen": 0}, "what": "one periodic stack of partly crystallised Y₀.₈Ta₀.₂O₁.₇ and SiGe₃(001), with two interfaces", "formula": "Ta9Y35Ge64O91Si24", "method": "A stack is periodic, with two abrupt interfaces on SiGe₃(001), and has no native oxide, interlayer, hydrogen or fixed charge. The insulator has just enough extra anions to take the electrons of the faces' cut bonds. The channel is an unstrained, ordered cell of eight atoms, and not a random alloy. The insulator was melted and quenched between the faces by the learned potential PET-MAD, with every mass set to 25 u, under restraints that keep the channel whole, its back bonds free of anions, the anions apart and the film unpolarised. Then r²SCAN relaxed it for up to about eight steps at one k-point, with the channel's inner planes held, and lined up the two sides by the potentials at their atoms. The insulator's edges are medians over 6 cells of the glass alone, which PET-MAD quenched and r²SCAN relaxed. They are from PBE0 with 1/ε∞ of exact exchange, in one snapshot of PET-MAD's zero-point and 300 K vibrations. The channel's edges are HSE06's at r²SCAN's lattice, with the valence edge raised as spin–orbit coupling raises r²SCAN's. The code is our DFT code, but for the channel's lattice and spin–orbit shift and the glass's ε∞, which are VASP's.", "check_against_measurements": {"summary": "This method failed its check, against internal photoemission from one group on 12 channels and photoemission from seven groups on silicon. Between channels, a change in the insulator's conduction edge over the channel's valence edge was 0.68 eV off (root mean square), where 0.5 was allowed and predicting no change gives 0.70. A change of insulator was 0.69 eV off for electrons, against 0.64, and 0.87 for holes, against 0.92. Without silica, both were about twice as far off as predicting no change. Against internal photoemission, the conduction edges of insulators other than silica lay 0.5 eV too low on silicon, on average, and 0.5 eV too high on germanium. Barriers for holes were 0.7 eV too high on average, and Al₂O₃'s and HfO₂'s on silicon 0.9 to 2.3 eV too high. Nine of the alloy channels weren't compared, SiGe among them. The channel's gap, which the barrier for electrons subtracts, is unchecked, as are the density, the permittivity and the bonds.", "properties": {}}, "caveats": ["The potential feels no long-range field, and it sets where the ions near the interface end up, and so the interface's dipole. Melting eight pairs again in r²SCAN moved their mean barriers by up to 0.7 eV, and the standard errors leave that out.", "A stack has a gap if r²SCAN gives it over 0.3 eV at its one k-point. The others are averaged in, and the mean is unsound if they are the majority.", "By our own rule, a cell is partly crystallised if its cations' strongest Bragg peak is over half a perfect crystal's. Glassy ones have 0.15 to 0.4 of it, and some lie between.", "The hybrid's gaps of these glasses can miss those of real films by about 2 eV either way. Silica's is 9.9 eV against a measured 8.9 (Afanas'ev and Stesmans, 2000)."], "this_stack": {"electron_barrier_ev": 1.724, "hole_barrier_ev": 3.297, "r2scan_gap_at_one_k_point_ev": 1.064}, "mean_of_all_stacks": {"electron_barrier_ev": 2.164, "hole_barrier_ev": 2.856, "percent_with_a_gap": 90.0}, "partly_crystallised": true, "strongest_bragg_peak_of_the_cations": 0.629, "mean_atom_of_the_channel_faces": {"bonds_to_insulator_anions": 2.125, "bonds_to_insulator_cations": 0.0, "bonds_along_the_face": 0.0, "share_with_under_four_bonds": 0.0}, "largest_force_left_ev_angstrom": 0.358, "quench_ps": 14.1, "structure_from_learned_potential": {"lattice_angstrom": [[11.229, 0.0, 0.0], [0.0, 11.229, 0.0], [0.0, 0.0, 31.081]], "sites_fractional": [["Ge", 0.9773, 0.9683, 0.4488], ["Ge", 0.2654, 0.2784, 0.4521], ["Ge", 0.9929, 0.4807, 0.4511], ["Ge", 0.2481, 0.7854, 0.4445], ["Ge", 0.4833, 0.9653, 0.4542], ["Ge", 0.7653, 0.272, 0.4593], ["Ge", 0.5022, 0.4863, 0.4534], ["Ge", 0.7732, 0.7403, 0.4592], ["Ge", 0.3756, 0.1205, 0.4112], ["Ge", 0.3726, 0.6269, 0.4087], ["Ge", 0.8647, 0.1218, 0.4109], ["Ge", 0.8789, 0.6183, 0.405], ["Si", 0.1292, 0.3774, 0.404], ["Si", 0.1159, 0.883, 0.3977], ["Si", 0.6308, 0.3712, 0.4072], ["Si", 0.6334, 0.867, 0.4081], ["Si", 0.2501, 0.0066, 0.3613], ["Si", 0.2513, 0.5021, 0.3619], ["Si", 0.7441, 0.9988, 0.3632], ["Si", 0.7481, 0.4978, 0.3621], ["Ge", 0.9985, 0.2461, 0.3637], ["Ge", 0.9984, 0.7459, 0.3592], ["Ge", 0.5004, 0.2477, 0.3638], ["Ge", 0.504, 0.7504, 0.3631], ["Ge", 0.1264, 0.1236, 0.3161], ["Ge", 0.3736, 0.3764, 0.3161], ["Ge", 0.1264, 0.6236, 0.3161], ["Ge", 0.3736, 0.8764, 0.3161], ["Ge", 0.6264, 0.1236, 0.3161], ["Ge", 0.8736, 0.3764, 0.3161], ["Ge", 0.6264, 0.6236, 0.3161], ["Ge", 0.8736, 0.8764, 0.3161], ["Ge", 0.0014, 0.9986, 0.27], ["Ge", 0.2486, 0.2514, 0.27], ["Ge", 0.0014, 0.4986, 0.27], ["Ge", 0.2486, 0.7514, 0.27], ["Ge", 0.5014, 0.9986, 0.27], ["Ge", 0.7486, 0.2514, 0.27], ["Ge", 0.5014, 0.4986, 0.27], ["Ge", 0.7486, 0.7514, 0.27], ["Ge", 0.3736, 0.1236, 0.2248], ["Ge", 0.3736, 0.6236, 0.2248], ["Ge", 0.8736, 0.1236, 0.2248], ["Ge", 0.8736, 0.6236, 0.2248], ["Si", 0.1264, 0.3764, 0.2248], ["Si", 0.1264, 0.8764, 0.2248], ["Si", 0.6264, 0.3764, 0.2248], ["Si", 0.6264, 0.8764, 0.2248], ["Si", 0.2486, 0.9986, 0.1806], ["Si", 0.2486, 0.4986, 0.1806], ["Si", 0.7486, 0.9986, 0.1806], ["Si", 0.7486, 0.4986, 0.1806], ["Ge", 0.0014, 0.2514, 0.1806], ["Ge", 0.0014, 0.7514, 0.1806], ["Ge", 0.5014, 0.2514, 0.1806], ["Ge", 0.5014, 0.7514, 0.1806], ["Ge", 0.1264, 0.1236, 0.1355], ["Ge", 0.3736, 0.3764, 0.1355], ["Ge", 0.1264, 0.6236, 0.1355], ["Ge", 0.3736, 0.8764, 0.1355], ["Ge", 0.6264, 0.1236, 0.1355], ["Ge", 0.8736, 0.3764, 0.1355], ["Ge", 0.6264, 0.6236, 0.1355], ["Ge", 0.8736, 0.8764, 0.1355], ["Ge", 0.0042, 0.9981, 0.0869], ["Ge", 0.2439, 0.2575, 0.0859], ["Ge", 0.9957, 0.5054, 0.0863], ["Ge", 0.2509, 0.7498, 0.0893], ["Ge", 0.5029, 0.0012, 0.0897], ["Ge", 0.7511, 0.2515, 0.0881], ["Ge", 0.5046, 0.4975, 0.0868], ["Ge", 0.7518, 0.7491, 0.0857], ["Ge", 0.3766, 0.1257, 0.0446], ["Ge", 0.3747, 0.6267, 0.0421], ["Ge", 0.8765, 0.1233, 0.0407], ["Ge", 0.8648, 0.618, 0.0343], ["Si", 0.1216, 0.3902, 0.0384], ["Si", 0.134, 0.8746, 0.0432], ["Si", 0.6442, 0.3873, 0.0423], ["Si", 0.6337, 0.8871, 0.0433], ["Si", 0.2692, 0.988, 0.0011], ["Si", 0.2372, 0.5287, 0.9941], ["Si", 0.7426, 0.0161, 0.9941], ["Si", 0.7544, 0.487, 0.9772], ["Ge", 0.9706, 0.2795, 0.9936], ["Ge", 0.0256, 0.7385, 0.9941], ["Ge", 0.5306, 0.2363, 0.0037], ["Ge", 0.4857, 0.785, 0.0005], ["O", 0.8606, 0.0982, 0.6236], ["O", 0.8051, 0.2978, 0.7864], ["Y", 0.9257, 0.6574, 0.8182], ["Y", 0.4668, 0.9232, 0.7525], ["O", 0.2832, 0.3088, 0.8757], ["O", 0.0969, 0.2909, 0.7189], ["O", 0.6653, 0.6036, 0.579], ["O", 0.0824, 0.013, 0.4857], ["Y", 0.9838, 0.7051, 0.5413], ["O", 0.1418, 0.6299, 0.9764], ["O", 0.363, 0.0698, 0.7867], ["Y", 0.9169, 0.4086, 0.9015], ["O", 0.8272, 0.3548, 0.97], ["O", 0.031, 0.0072, 0.6787], ["O", 0.1057, 0.5173, 0.7165], ["O", 0.3017, 0.7441, 0.6881], ["O", 0.0872, 0.0322, 0.7804], ["O", 0.5349, 0.0102, 0.5052], ["O", 0.3725, 0.8987, 0.9794], ["O", 0.8639, 0.0778, 0.5317], ["Y", 0.2069, 0.6669, 0.7549], ["O", 0.2024, 0.0603, 0.9643], ["Y", 0.0877, 0.1197, 0.5413], ["O", 0.5729, 0.5237, 0.7029], ["Y", 0.2199, 0.1698, 0.7546], ["O", 0.8429, 0.8445, 0.5829], ["O", 0.5707, 0.2822, 0.6952], ["O", 0.0608, 0.5024, 0.5015], ["O", 0.877, 0.5778, 0.7537], ["O", 0.8683, 0.1039, 0.7424], ["O", 0.0249, 0.2665, 0.94], ["O", 0.6394, 0.1184, 0.9832], ["Y", 0.7197, 0.9435, 0.5321], ["Y", 0.6852, 0.7524, 0.6359], ["O", 0.3024, 0.3416, 0.7911], ["O", 0.8148, 0.4963, 0.8449], ["O", 0.121, 0.3069, 0.6367], ["O", 0.0455, 0.048, 0.8713], ["O", 0.3159, 0.7914, 0.8777], ["O", 0.3979, 0.6612, 0.5443], ["O", 0.5699, 0.2671, 0.7893], ["O", 0.8322, 0.6405, 0.5004], ["O", 0.1519, 0.6372, 0.5623], ["O", 0.6568, 0.0864, 0.5747], ["Y", 0.7062, 0.4217, 0.6607], ["Y", 0.4355, 0.9913, 0.5742], ["O", 0.2007, 0.2663, 0.5032], ["O", 0.5799, 0.3273, 0.8688], ["Ta", 0.6977, 0.8755, 0.8209], ["O", 0.8026, 0.7648, 0.8642], ["O", 0.0663, 0.2975, 0.8165], ["Ta", 0.5624, 0.6843, 0.5425], ["O", 0.5664, 0.767, 0.6999], ["Y", 0.6706, 0.6695, 0.9081], ["Y", 0.9245, 0.9046, 0.8946], ["Y", 0.4699, 0.4034, 0.7496], ["O", 0.8405, 0.8544, 0.673], ["Y", 0.2061, 0.9127, 0.6599], ["O", 0.3205, 0.8661, 0.6077], ["O", 0.5817, 0.8321, 0.5744], ["Y", 0.365, 0.2786, 0.5495], ["O", 0.8093, 0.2641, 0.8701], ["Ta", 0.9401, 0.9276, 0.6259], ["O", 0.12, 0.5363, 0.6392], ["O", 0.4838, 0.6573, 0.6309], ["O", 0.0648, 0.7777, 0.8492], ["O", 0.6272, 0.4956, 0.7885], ["Y", 0.1702, 0.6669, 0.8982], ["Y", 0.9711, 0.1994, 0.6731], ["Y", 0.4305, 0.1834, 0.8397], ["Y", 0.9447, 0.9253, 0.7368], ["O", 0.3322, 0.293, 0.703], ["O", 0.0615, 0.7695, 0.7275], ["Ta", 0.1899, 0.4134, 0.6781], ["O", 0.8118, 0.9947, 0.8411], ["O", 0.5437, 0.0543, 0.7033], ["Y", 0.2842, 0.6607, 0.6105], ["Y", 0.7771, 0.4715, 0.5384], ["O", 0.3076, 0.0591, 0.6949], ["Ta", 0.7952, 0.1867, 0.5723], ["O", 0.5378, 0.5784, 0.8741], ["O", 0.5793, 0.5345, 0.5013], ["O", 0.3848, 0.3859, 0.4773], ["O", 0.3054, 0.0475, 0.8743], ["O", 0.0214, 0.7884, 0.9398], ["O", 0.7337, 0.3409, 0.5962], ["Y", 0.9677, 0.4062, 0.7576], ["Y", 0.6673, 0.1846, 0.9124], ["O", 0.9178, 0.5523, 0.5761], ["Y", 0.2022, 0.9296, 0.8306], ["O", 0.5759, 0.8305, 0.8632], ["O", 0.7795, 0.6098, 0.6687], ["Y", 0.0716, 0.4346, 0.5798], ["O", 0.5465, 0.7752, 0.9483], ["O", 0.2737, 0.4327, 0.5664], ["O", 0.6293, 0.9992, 0.7849], ["O", 0.8698, 0.3913, 0.4703], ["O", 0.4399, 0.1674, 0.619], ["O", 0.622, 0.5057, 0.9555], ["Y", 0.9787, 0.6487, 0.679], ["Ta", 0.1945, 0.4183, 0.8347], ["Y", 0.4603, 0.439, 0.9138], ["O", 0.0854, 0.4885, 0.8819], ["O", 0.3137, 0.8147, 0.7857], ["O", 0.294, 0.5542, 0.847], ["O", 0.3937, 0.5923, 0.7518], ["O", 0.7948, 0.9839, 0.9467], ["O", 0.6423, 0.7717, 0.4963], ["Ta", 0.6972, 0.3774, 0.8249], ["O", 0.07, 0.9936, 0.5948], ["Ta", 0.4476, 0.6441, 0.69], ["O", 0.3041, 0.4956, 0.9502], ["Y", 0.4422, 0.9216, 0.9062], ["O", 0.333, 0.508, 0.669], ["Y", 0.439, 0.6898, 0.8292], ["Y", 0.1703, 0.1607, 0.9076], ["Y", 0.2508, 0.5618, 0.5101], ["O", 0.2924, 0.1068, 0.5543], ["O", 0.5468, 0.075, 0.8815], ["O", 0.8694, 0.8671, 0.4774], ["O", 0.5813, 0.7699, 0.7854], ["Y", 0.6965, 0.6473, 0.7441], ["O", 0.0959, 0.5345, 0.7984], ["O", 0.3644, 0.8677, 0.4707], ["Y", 0.9338, 0.1424, 0.8182], ["O", 0.0503, 0.7906, 0.634], ["O", 0.8508, 0.3413, 0.6941], ["O", 0.5039, 0.2723, 0.9491], ["Ta", 0.4396, 0.1697, 0.6783], ["O", 0.7193, 0.2747, 0.5142], ["O", 0.1553, 0.7194, 0.4826], ["O", 0.957, 0.2722, 0.565], ["O", 0.8142, 0.8027, 0.7798], ["Y", 0.6842, 0.1631, 0.7438], ["O", 0.8297, 0.5599, 0.9383]]}, "structure_after_r2scan": {"lattice_angstrom": [[11.229, 0.0, 0.0], [0.0, 11.229, 0.0], [0.0, 0.0, 31.081]], "sites_fractional": [["Ge", 0.9763, 0.9613, 0.452], ["Ge", 0.2579, 0.2736, 0.452], ["Ge", 0.9861, 0.4758, 0.4489], ["Ge", 0.2463, 0.7827, 0.4476], ["Ge", 0.4804, 0.9653, 0.4549], ["Ge", 0.7619, 0.2691, 0.4593], ["Ge", 0.4903, 0.4812, 0.4527], ["Ge", 0.7631, 0.7409, 0.4567], ["Ge", 0.3729, 0.1188, 0.4121], ["Ge", 0.3673, 0.6253, 0.4097], ["Ge", 0.8651, 0.1169, 0.4131], ["Ge", 0.875, 0.6192, 0.4051], ["Si", 0.1258, 0.3743, 0.4036], ["Si", 0.1153, 0.8798, 0.4], ["Si", 0.627, 0.3701, 0.4082], ["Si", 0.6295, 0.8678, 0.4087], ["Si", 0.2477, 0.0042, 0.3617], ["Si", 0.249, 0.5003, 0.3616], ["Si", 0.7434, 0.9973, 0.3633], ["Si", 0.7466, 0.4962, 0.3619], ["Ge", 0.9959, 0.2426, 0.3635], ["Ge", 0.9986, 0.7453, 0.3593], ["Ge", 0.4984, 0.2462, 0.3637], ["Ge", 0.5011, 0.7488, 0.3632], ["Ge", 0.1264, 0.1236, 0.3161], ["Ge", 0.3736, 0.3764, 0.3161], ["Ge", 0.1264, 0.6236, 0.3161], ["Ge", 0.3736, 0.8764, 0.3161], ["Ge", 0.6264, 0.1236, 0.3161], ["Ge", 0.8736, 0.3764, 0.3161], ["Ge", 0.6264, 0.6236, 0.3161], ["Ge", 0.8736, 0.8764, 0.3161], ["Ge", 0.0014, 0.9986, 0.27], ["Ge", 0.2486, 0.2514, 0.27], ["Ge", 0.0014, 0.4986, 0.27], ["Ge", 0.2486, 0.7514, 0.27], ["Ge", 0.5014, 0.9986, 0.27], ["Ge", 0.7486, 0.2514, 0.27], ["Ge", 0.5014, 0.4986, 0.27], ["Ge", 0.7486, 0.7514, 0.27], ["Ge", 0.3736, 0.1236, 0.2248], ["Ge", 0.3736, 0.6236, 0.2248], ["Ge", 0.8736, 0.1236, 0.2248], ["Ge", 0.8736, 0.6236, 0.2248], ["Si", 0.1264, 0.3764, 0.2248], ["Si", 0.1264, 0.8764, 0.2248], ["Si", 0.6264, 0.3764, 0.2248], ["Si", 0.6264, 0.8764, 0.2248], ["Si", 0.2486, 0.9986, 0.1806], ["Si", 0.2486, 0.4986, 0.1806], ["Si", 0.7486, 0.9986, 0.1806], ["Si", 0.7486, 0.4986, 0.1806], ["Ge", 0.0014, 0.2514, 0.1806], ["Ge", 0.0014, 0.7514, 0.1806], ["Ge", 0.5014, 0.2514, 0.1806], ["Ge", 0.5014, 0.7514, 0.1806], ["Ge", 0.1264, 0.1236, 0.1355], ["Ge", 0.3736, 0.3764, 0.1355], ["Ge", 0.1264, 0.6236, 0.1355], ["Ge", 0.3736, 0.8764, 0.1355], ["Ge", 0.6264, 0.1236, 0.1355], ["Ge", 0.8736, 0.3764, 0.1355], ["Ge", 0.6264, 0.6236, 0.1355], ["Ge", 0.8736, 0.8764, 0.1355], ["Ge", 0.0045, 0.998, 0.0881], ["Ge", 0.2443, 0.2558, 0.0872], ["Ge", 0.9944, 0.5053, 0.0868], ["Ge", 0.2507, 0.7502, 0.0898], ["Ge", 0.5016, 0.0014, 0.0905], ["Ge", 0.7513, 0.2504, 0.0889], ["Ge", 0.5054, 0.4962, 0.0877], ["Ge", 0.7523, 0.7471, 0.0869], ["Ge", 0.375, 0.1252, 0.0449], ["Ge", 0.3754, 0.6253, 0.0434], ["Ge", 0.8763, 0.1207, 0.0421], ["Ge", 0.8624, 0.6171, 0.0344], ["Si", 0.1205, 0.3867, 0.0404], ["Si", 0.1332, 0.8764, 0.044], ["Si", 0.6445, 0.3858, 0.0427], ["Si", 0.6314, 0.8832, 0.0456], ["Si", 0.2668, 0.9889, 0.0017], ["Si", 0.2347, 0.5259, 0.9981], ["Si", 0.7404, 0.0106, 0.9981], ["Si", 0.7543, 0.4849, 0.979], ["Ge", 0.9682, 0.2777, 0.9964], ["Ge", 0.0255, 0.7365, 0.9975], ["Ge", 0.5341, 0.2314, 0.0063], ["Ge", 0.4849, 0.7829, 0.0025], ["O", 0.8383, 0.0835, 0.6261], ["O", 0.7933, 0.2972, 0.7875], ["Y", 0.9105, 0.6582, 0.814], ["Y", 0.447, 0.9107, 0.7535], ["O", 0.2879, 0.3128, 0.8794], ["O", 0.0831, 0.2883, 0.7158], ["O", 0.6528, 0.6015, 0.5776], ["O", 0.0721, 0.989, 0.4939], ["Y", 0.9792, 0.6904, 0.5341], ["O", 0.1414, 0.6284, 0.9805], ["O", 0.344, 0.0599, 0.7858], ["Y", 0.9156, 0.3981, 0.9012], ["O", 0.8313, 0.3548, 0.9735], ["O", 0.0134, 0.0164, 0.6843], ["O", 0.1023, 0.5198, 0.7221], ["O", 0.2981, 0.7618, 0.6868], ["O", 0.0756, 0.0337, 0.7827], ["O", 0.5329, 0.0101, 0.506], ["O", 0.3715, 0.8967, 0.9827], ["O", 0.8552, 0.081, 0.5327], ["Y", 0.1856, 0.6423, 0.7707], ["O", 0.2065, 0.0571, 0.9625], ["Y", 0.0844, 0.109, 0.5454], ["O", 0.5536, 0.5187, 0.7033], ["Y", 0.206, 0.1611, 0.7516], ["O", 0.8393, 0.8428, 0.5851], ["O", 0.5648, 0.2779, 0.6969], ["O", 0.055, 0.511, 0.4983], ["O", 0.8534, 0.566, 0.7503], ["O", 0.8332, 0.0717, 0.7642], ["O", 0.019, 0.2572, 0.9432], ["O", 0.6417, 0.1149, 0.9858], ["Y", 0.7182, 0.9363, 0.5331], ["Y", 0.6639, 0.7406, 0.6376], ["O", 0.2696, 0.3248, 0.7936], ["O", 0.7957, 0.4913, 0.848], ["O", 0.1459, 0.3016, 0.6343], ["O", 0.0296, 0.0276, 0.8741], ["O", 0.3024, 0.7865, 0.8816], ["O", 0.387, 0.6657, 0.5442], ["O", 0.5533, 0.26, 0.7906], ["O", 0.815, 0.6351, 0.4972], ["O", 0.1404, 0.6275, 0.567], ["O", 0.6471, 0.0778, 0.5764], ["Y", 0.6963, 0.4131, 0.6619], ["Y", 0.438, 0.9963, 0.5741], ["O", 0.1896, 0.251, 0.5021], ["O", 0.5717, 0.3189, 0.8705], ["Ta", 0.6793, 0.8713, 0.8239], ["O", 0.7885, 0.7542, 0.8643], ["O", 0.054, 0.2777, 0.846], ["Ta", 0.5528, 0.6852, 0.541], ["O", 0.5503, 0.7606, 0.7023], ["Y", 0.6599, 0.6564, 0.9087], ["Y", 0.9087, 0.889, 0.8977], ["Y", 0.4575, 0.3981, 0.7505], ["O", 0.8281, 0.8493, 0.6771], ["Y", 0.1945, 0.9299, 0.6561], ["O", 0.3157, 0.876, 0.6059], ["O", 0.5739, 0.8294, 0.575], ["Y", 0.3527, 0.2738, 0.5502], ["O", 0.7977, 0.2557, 0.8722], ["Ta", 0.9235, 0.9199, 0.6316], ["O", 0.0556, 0.5069, 0.6462], ["O", 0.4749, 0.6552, 0.6319], ["O", 0.0516, 0.7645, 0.8499], ["O", 0.6086, 0.4908, 0.7909], ["Y", 0.1541, 0.6676, 0.9007], ["Y", 0.98, 0.2032, 0.6576], ["Y", 0.4159, 0.175, 0.8391], ["Y", 0.9377, 0.9265, 0.7419], ["O", 0.3283, 0.3003, 0.7039], ["O", 0.0259, 0.7469, 0.7503], ["Ta", 0.1746, 0.4165, 0.679], ["O", 0.7812, 0.99, 0.8517], ["O", 0.5231, 0.0517, 0.7057], ["Y", 0.286, 0.6839, 0.6082], ["Y", 0.7578, 0.4695, 0.5361], ["O", 0.2907, 0.0702, 0.6925], ["Ta", 0.7823, 0.1796, 0.5752], ["O", 0.5163, 0.5695, 0.8778], ["O", 0.5628, 0.5334, 0.5008], ["O", 0.3727, 0.383, 0.4775], ["O", 0.2895, 0.0436, 0.8728], ["O", 0.0168, 0.7823, 0.9427], ["O", 0.7216, 0.3346, 0.5958], ["Y", 0.9423, 0.3953, 0.7519], ["Y", 0.6568, 0.1718, 0.9123], ["O", 0.9064, 0.5397, 0.5687], ["Y", 0.1865, 0.9252, 0.8303], ["O", 0.5605, 0.8225, 0.8664], ["O", 0.7646, 0.6027, 0.6687], ["Y", 0.062, 0.4314, 0.5818], ["O", 0.5417, 0.7697, 0.9502], ["O", 0.2581, 0.4246, 0.563], ["O", 0.6001, 0.992, 0.7899], ["O", 0.8701, 0.384, 0.4719], ["O", 0.4373, 0.1709, 0.6188], ["O", 0.6197, 0.4996, 0.9578], ["Y", 0.9593, 0.6465, 0.6882], ["Ta", 0.176, 0.4055, 0.8405], ["Y", 0.4523, 0.4243, 0.9173], ["O", 0.0881, 0.4856, 0.8902], ["O", 0.2998, 0.8042, 0.7892], ["O", 0.2622, 0.5606, 0.8374], ["O", 0.3681, 0.5802, 0.7486], ["O", 0.7927, 0.9684, 0.9521], ["O", 0.6327, 0.7731, 0.4962], ["Ta", 0.6846, 0.3747, 0.8267], ["O", 0.0618, 0.0011, 0.604], ["Ta", 0.4235, 0.6437, 0.6914], ["O", 0.3034, 0.4858, 0.9556], ["Y", 0.426, 0.9174, 0.9085], ["O", 0.3023, 0.5234, 0.6632], ["Y", 0.4237, 0.6871, 0.8337], ["Y", 0.1546, 0.157, 0.9049], ["Y", 0.2443, 0.5578, 0.5115], ["O", 0.2837, 0.1019, 0.5569], ["O", 0.527, 0.0694, 0.8836], ["O", 0.8651, 0.8598, 0.4784], ["O", 0.5606, 0.761, 0.7883], ["Y", 0.6718, 0.6427, 0.7455], ["O", 0.055, 0.4971, 0.8035], ["O", 0.3641, 0.8656, 0.4723], ["Y", 0.911, 0.1322, 0.8267], ["O", 0.0426, 0.7941, 0.6451], ["O", 0.8452, 0.324, 0.6903], ["O", 0.5048, 0.263, 0.9518], ["Ta", 0.4308, 0.1733, 0.6783], ["O", 0.7143, 0.271, 0.5142], ["O", 0.1546, 0.7243, 0.4878], ["O", 0.9556, 0.2519, 0.5816], ["O", 0.7897, 0.7996, 0.7816], ["Y", 0.6652, 0.149, 0.7482], ["O", 0.8258, 0.5545, 0.9384]]}, "definitions": "The barrier for holes is the channel's valence edge less the insulator's, and that for electrons is the insulator's conduction edge less the channel's. By our own rule, the glass's valence edge passes over one filled level for every 20 anions, which in oxides usually puts it 0.2 to 0.7 eV under the highest, and with nitrogen can put it further. Its conduction edge passes over up to as many empty levels that are spread over fewer than ten atoms.", "run_times": ["r²SCAN and HSE06 on the channel's crystal in our DFT code (8 atoms): 227 s on 16 vCPUs (AMD EPYC).", "melt, quench and vibrations of the glass with PET-MAD, 6 runs (97 atoms): 1,615 to 3,636 s each on 4 vCPUs (AMD EPYC).", "r²SCAN relaxation of the glass in our DFT code, 6 runs (97 atoms): 122 to 611 s each on 16 vCPUs (AMD EPYC, Intel Xeon).", "levels of the glass in our DFT code, once with HSE06 and twice with dielectric-dependent PBE0, 6 runs (97 atoms): 213 to 469 s each on 16 vCPUs (AMD EPYC, Intel Xeon).", "melt and quench of the insulator on the channel with PET-MAD, 10 runs (223 atoms): 535 to 1,712 s each on 16 vCPUs (AMD EPYC, Intel Xeon).", "r²SCAN relaxation of the stack in our DFT code, 10 runs (223 atoms): 202 to 506 s each on 16 vCPUs (AMD EPYC, Intel Xeon)."]}